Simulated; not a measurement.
{"formula": "BaZnZr2N4", "space_group": "Cmcm", "property": "large polarons", "method": {"name": "r²SCAN, by Fröhlich's model and Feynman's solution of it, from the band masses, the Born charges and the vibrations at Γ", "program": "dft", "known_error": "In our tests on six simple semiconductors and halides, the electrons' coupling lay within 20% of the value that follows from measurements in five (listed by Devreese, arXiv:cond-mat/0004497) and was half of it in CuCl (whose measured phonon we took from memory), and holes, edges of d or f bands and compounds of Pb, Bi or Po weren't tested."}, "caution": "Some of these results are doubtful; see the notes after them.", "structure": {"cell": {"a": 3.38, "b": 11.412, "c": 11.536}, "sites": [["Ba", "4c", 0, 0.0986, 0.25], ["Zn", "4c", 0, 0.83, 0.25], ["Zr", "8f", 0, 0.3644, 0.0499], ["N", "4a", 0, 0, 0], ["N", "4c", 0, 0.4189, 0.25], ["N", "8f", 0, 0.2556, 0.5994]], "relaxed_in": "r²SCAN", "starting_structure": "a calculated one from the Alexandria database"}, "values": {"electron_frohlich_coupling": null, "electron_polaron_binding_meV": null, "electron_polaron_mass_m_e": null, "hole_frohlich_coupling": null, "hole_polaron_binding_meV": null, "hole_polaron_mass_m_e": null, "mean_longitudinal_polar_phonon_meV": null}, "ground_state": {"method": "r²SCAN", "program": "dft", "energy_above_hull_meV_per_atom": 0, "magnetic_order": "none"}, "notes_on_the_results": {"notes": ["A vibration at Γ is imaginary, at 52i cm⁻¹, so the crystal would distort. That vibration's kinetic energy is 49% N, 39% Zr and 12% Ba. The model can't be solved with that vibration. ε∞, which doesn't depend on the vibrations, is 8.56.", "The remaining notes are on the crystal's structure and ground state.", "At its size, the gap in r²SCAN is typically 20 to 40% too narrow, by our tests, and can be under half the real one."]}, "run_times": {"this_property": ["r²SCAN DFPT Γ-point phonons, permittivity and Born charges with their ground state (16 atoms, 96 k-points, further k-points of its own for the field's response): 1.7 min on 16 vCPUs (Intel Xeon).", "r²SCAN single point with band energies, 2 runs (16 atoms, 96 k-points): 17 s (bands at 106 k-points) and 18 s (bands at 56 k-points) on 16 vCPUs (Intel Xeon).", "r²SCAN single point with band energies, 4 runs (16 atoms, 96 k-points): from 15 s to 26 s (both of those: bands at 4 k-points) on 4 vCPUs (Intel Xeon), summing to 81 s.", "Together these used 42 vCPU-minutes."]}}